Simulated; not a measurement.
{"formula": "Ca4YSe5", "space_group": "I4/mmm", "property": "Bader charges", "method": {"name": "r²SCAN+rVV10, with Bader's analysis of the density", "program": "our DFT code", "known_error": "In our tests on over 100 crystals, our DFT code's and VASP's mean charges of an element differed by 0.01 e in the median, and by about 0.3 e at most, in perchlorates, where our DFT code's match a calculation with all the electrons."}, "notes": ["Sites are numbered by element in the order of the structure's list, and are given only where an element's atoms differ by 0.05 e or more.", "A Bader charge is not an oxidation state: in a salt it's usually smaller, and in an alloy it also counts how the atoms share the space.", "Our own script averages the atoms' charges, and gives any maximum of the density on a bond between two like atoms of a non-metal or metalloid to those atoms.", "Electrons between the atoms, as in an electride, count as an atom's unless the density has a maximum there."], "structure": {"cell": {"a": 4.138, "c": 29.374}, "sites": [["Ca", "4e", 0, 0, 0.1998], ["Ca", "4e", 0, 0, 0.4003], ["Y", "2a", 0, 0, 0], ["Se", "2b", 0, 0, 0.5], ["Se", "4e", 0, 0, 0.0984], ["Se", "4e", 0, 0, 0.3004]], "relaxed_in": "r²SCAN+rVV10", "starting_structure": "a calculated one from the Alexandria database"}, "values": {"mean_charges_e": {"Ca": 1.47, "Y": 1.77, "Se": -1.53}, "charges_of_unlike_sites_e": {"Se1": -1.6, "Se2": -1.52, "Se3": -1.51}, "mean_basin_volumes_Å3": {"Ca": 13.6, "Y": 16.5, "Se": 36.1}}, "ground_state": {"method": "r²SCAN+rVV10", "program": "our DFT code", "energy_above_hull_meV_per_atom": 9, "magnetic_order": "none"}, "run_times": {"this_property": ["Our DFT code, r²SCAN+rVV10 single point with Bader charges (10 atoms, 400 k-points): 33 s on 4 vCPUs (AMD EPYC)."]}}